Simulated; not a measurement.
{"title": "Selective deposition: a molecule's loss from a full layer of HexSH [hexanethiol] on bare Ru(0001), by H₂ [hydrogen]", "notation": "A star marks what is bound to the surface. Where an atom or a bond is called the face's, it may be the layer's.", "scope": "Only a few sorts of loss were searched, and “the by-product” is whatever leaves the layer. The co-reactant has to react within the layer. Any that splits elsewhere on the metal and diffuses in is left out. No other isomer of what leaves was searched.", "series": [{"series": "Selective deposition: a molecule's loss from a layer of HexSH [hexanethiol] on each surface, by H₂ [hydrogen]", "what_changes": "the surface"}, {"series": "Selective deposition: a molecule's loss from a layer of each inhibitor on bare Ru(0001), by H₂ [hydrogen]", "what_changes": "the inhibitor"}, {"series": "Selective deposition: a molecule's loss from a layer of HexSH [hexanethiol] on bare Ru(0001), by each co-reactant", "what_changes": "the co-reactant"}], "method": {"slab": "The slab was cut from the bulk crystal, with 4 atomic layers. The lowest 2 are held at the bulk's places. Its pattern was then repeated in a wider cell. It carries a layer of C₆H₁₃S from HexSH, held by S–Ru bonds (HexSH → C₆H₁₃S* + ½ H₂), with 9 in the cell, or 5.7 per nm². Learned potentials proposed that packing, and it's full by our own criterion. For each sort of loss up to three molecules were tried, from the half that the potential finds better held (or the nearest pairs, for a disulfide), and the easiest is given. A weaker one may go sooner, and the last ones later. For this record DFT relaxed all but the 50 held atoms of the slab's 280 (Ru₁₀₀C₅₄H₁₁₇S₉), in a periodic cell of 13.49 by 13.49 Å at 120° (1.57 nm²) that is 32.5 Å high.", "dft": "Plane-wave PAW DFT, with a cutoff of 510 eV (around which the plane waves fade out), a 2×2 mesh of k-points shifted from Γ by 0.5 and 0.5 of a step, Gaussian smearing of 0.2 eV and a dipole correction. Each gas is one molecule in a box, at the same cutoff. Structures were converged on r²SCAN+rVV10's own forces, to 0.03 eV/Å unless a doubt says otherwise, by our optimiser, in which a learned potential only chooses the next point. Each energy is then a single point with a search for lower electronic states, magnetic ones included. The values in optB88-vdW, rev-vdW-DF2 and RPBE are such single points on r²SCAN+rVV10's structures, and not those methods' own minima or saddles. RPBE has no dispersion term, so can put a state that dispersion binds, as it does a large adsorbed molecule, far too high.", "search_for_poses": "The bound state is the lowest unreacted one that the searches for reactions met, so only places near the reacting sites were tried.", "search_for_reactions": "The sorts of reaction were chosen by rule, from the molecule's groups and the face's sites. Each was searched with the potential PET-MAD (PET-MAD-S 1.6, learned from r²SCAN without spin), with D3(BJ) added, from many docked starts at a few sites of each kind, by climbing from half-made bonds and by driving them. DFT followed the likeliest paths of the likeliest sorts, going by their tops and by how firmly their products are held. A product is its own path's, and a lower one may lie at another site. A saddle has a negative curvature in DFT, and was followed down on both sides. No barrier was searched for between the gas, the bound state and a path's own start. A lower path, or another reaction altogether, may exist.", "warnings": "The optimiser's points go through the program's interface for dynamics, which can warn of a trajectory's energy whenever the search jumps to an unrelated structure. A real change of electronic state at a given structure shows against its single point, and is then listed as a doubt.", "states": "All of these are r²SCAN+rVV10's, unless a key names another method. An atom's number is its place in the cell, and a bonded neighbour is any atom within about 1.3 times the sum of the covalent radii, which at a saddle can be a mere contact. Energies count from the surface before the step, with any arriving gas far away. An imaginary wavenumber is from DFT's curvature along a direction that the optimiser's model gave, so its size is a lower limit. Where a molecule has no bound empty level, its LUMO is a state of its box. The dipole is the whole cell's, and is positive where its positive end is on top. Lists of vibrations hold the other atoms still, and so can give a smaller imaginary one. Positions are those of the molecule and the atoms that hold it, with the vacuum along +z."}, "known_errors": ["This method's transition states missed our check against measurements: r²SCAN+rVV10 put 18 of 19, mostly of small molecules on silicon and metals, lower against the gas than experiments do, and was off by 0.38 eV on average (76% of their mean size, or 3.7 decades in a rate at 250 °C), and rev-vdW-DF2 by 0.30 eV (59%). A second check judged r²SCAN+rVV10's mean errors by pass marks that we fixed beforehand. Its measurements are mostly of small molecules, and its desorptions mostly of weakly bound ones, near 200 K. The 55 free-energy barriers to desorption from metals were 22% off, mostly too high, which passes, but is no better than guessing one value for all (rev-vdW-DF2 was 30% off, mostly too low, and misses). Without Au and Ag r²SCAN+rVV10's error is 32%, which would miss. The 31 on bare oxides and graphite were 18% off, which passes (rev-vdW-DF2 was 29% off, and misses). The 20 prefactors of desorption were 1.5 decades off, mostly too high, which only just passes, but is no better than guessing one value for all. The 16 free-energy barriers to a first reaction on metals were 26% off, mostly too low, which misses (rev-vdW-DF2 was 26% off, mostly too low, and misses). The 14 free-energy barriers to a layer's decomposition on metals were 51% off, mostly too high, which misses, and is no better than guessing one value for all (rev-vdW-DF2 was 50% off, and misses). The worst was four times too high, in a perfect layer that left its fragments no free site, and 3 more layers gave no value. The 10 chances that a precursor reacts at a collision were 4.2 decades off, too high in 8, which misses, and is no better than guessing one value for all (rev-vdW-DF2 was 4.0 decades off, too high in 8, and misses). About half of those references are our estimates from the dose that saturates a face, whereas the calculation is for its best site. The 12 chances that H₂ or CH₄ reacts at a collision with a metal were 1.6 decades off, too high in 12, which passes (rev-vdW-DF2 was 1.0 decades off, too high in 10, and passes). The 43 full layers' densities were 27% off, which misses. On metals the outcome was right for 42 of 43 molecules that react on heating, and 18 of 27 that leave whole, which misses. Another 5 of its slowest cases hadn't ended. No rate was checked for a precursor of Mo, Ru or Hf, on a native oxide, or for any precursor on a layer.", "Outside the rates, energies are electronic ones, extrapolated to no smearing, with no zero-point, thermal or entropy terms and no spin–orbit coupling. They hold for this slab and coverage, and the slab's size wasn't varied for this case.", "The layer is one small, perfect patch, and its neighbours' rearranging adds noise to every energy. A molecule beside a gap, a step or an earlier loss may go much sooner. One that has made further bonds to the face or to its neighbours, which this layer leaves out, may go much later.", "These are calculated steps on ideal slabs, and no forecast of whether or where a film grows, even where the methods agree. A rule that we built on such steps called 22 of 50 published cases of selective deposition rightly (44%), where always saying “no selectivity” gets 25."], "doubts": ["Some of these results are doubtful; see the notes after them."], "reactions": [{"sort": "the group's replacement by the co-reactant", "equation": "C₆H₁₃S* + H₂ → HexSH + H*", "reacting_bonds": {"where_the_path's_search_began": "at a Ru atom bonded to nine Ru and one S, for the first molecule that was tried", "bonds_to_form": ["H282–S227"], "bonds_to_break": ["H281–H282"], "pairs_that_the_search_drew_together": ["H281–Ru87"], "bonds_free_to_break_or_stay": ["S227–Ru87", "S227–Ru91", "S227–Ru92"]}, "outcome": "One saddle was found on the path. The product has a lower form, which a learned potential found and DFT relaxed, and the way to it wasn't calculated.", "doubts": ["Some of these results are doubtful; see the notes after them."], "values": [{"quantity": "energy of the highest saddle, from the reactants apart", "eV": {"r²SCAN+rVV10": 0.97, "optB88-vdW": 1.06, "rev-vdW-DF2": 1.0, "RPBE": 1.29}, "agreement": "The slab's 3 methods with dispersion agree on the sign, and span 0.09 eV, or 9% of r²SCAN+rVV10's value. RPBE, without dispersion, has the same sign as r²SCAN+rVV10."}, {"quantity": "largest rise to a saddle on the path itself", "definition": "The energy of the saddle less that of the adsorbed complex. The path itself starts 0.38 eV above the latter, and no barrier between those two was calculated.", "eV": {"r²SCAN+rVV10": 0.91, "optB88-vdW": 0.98, "rev-vdW-DF2": 0.9, "RPBE": 0.74}, "agreement": "The slab's 3 methods with dispersion span 0.08 eV, or 9% of r²SCAN+rVV10's value."}, {"quantity": "reaction energy with all the products on the surface, from the reactants apart", "eV": {"r²SCAN+rVV10": 0.8, "optB88-vdW": 0.88, "rev-vdW-DF2": 0.85, "RPBE": 1.16}, "agreement": "The slab's 3 methods with dispersion agree on the sign, and span 0.08 eV, or 10% of r²SCAN+rVV10's value. RPBE, without dispersion, has the same sign as r²SCAN+rVV10."}, {"quantity": "reaction energy with the by-product in the gas, from the reactants apart", "eV": {"r²SCAN+rVV10": 2.2, "optB88-vdW": 2.35, "rev-vdW-DF2": 2.04, "RPBE": -0.4}, "agreement": "The slab's 3 methods with dispersion agree on the sign, and span 0.31 eV, or 14% of r²SCAN+rVV10's value. RPBE, without dispersion, has the opposite sign to r²SCAN+rVV10."}, {"quantity": "the same, with the product in its settled form", "eV": {"r²SCAN+rVV10": 2.05, "optB88-vdW": 2.22, "rev-vdW-DF2": 1.91, "RPBE": -0.15}, "agreement": "The slab's 3 methods with dispersion agree on the sign, and span 0.31 eV, or 15% of r²SCAN+rVV10's value. RPBE, without dispersion, has the opposite sign to r²SCAN+rVV10."}, {"quantity": "desorption energy of the by-product, which includes the surface's relaxation afterwards, with no barrier searched for", "eV": {"r²SCAN+rVV10": 1.4, "optB88-vdW": 1.47, "rev-vdW-DF2": 1.19, "RPBE": -1.56}, "agreement": "The slab's 3 methods with dispersion agree on the sign, and span 0.28 eV, or 20% of r²SCAN+rVV10's value. RPBE, without dispersion, has the opposite sign to r²SCAN+rVV10."}], "states": [{"state": "the path's start", "is": "a minimum", "energy_eV": 0.44, "lengths_Å": {"H282–S227": 2.24, "H281–H282": 0.88, "H281–Ru87": 1.73, "S227–Ru87": 3.04, "S227–Ru91": 2.49, "S227–Ru92": 2.33}, "other_bonds_since_the_reactants": "Ru87–H282 formed"}, {"state": "the saddle", "is": "a saddle", "energy_eV": 0.97, "lengths_Å": {"H282–S227": 1.48, "H281–H282": 1.18, "H281–Ru87": 1.68, "S227–Ru87": 3.06, "S227–Ru91": 2.48, "S227–Ru92": 2.32}, "angles_deg": {"H281–H282–S227": 149, "Ru87–S227–H282": 47, "Ru91–S227–H282": 98, "Ru92–S227–H282": 95}, "imaginary_wavenumber_per_cm": 937, "bonded_neighbours_Å": {"Ru87": "H281 1.68, 9 Ru at 2.54 to 2.75", "Ru91": "S227 2.48, 9 Ru at 2.57 to 2.75", "Ru92": "S227 2.32, 9 Ru at 2.57 to 2.72", "S227": "H282 1.48, C226 1.84, Ru92 2.32, Ru91 2.48", "H281": "Ru87 1.68", "H282": "S227 1.48"}, "bader_charges_e": {"Ru87": 0.11, "Ru91": 0.07, "Ru92": 0.06, "S227": -0.27, "H281": -0.25, "H282": 0.18}, "work_function_eV": 2.67, "dipole_e_Å": 2.13}, {"state": "the path's end", "is": "a minimum", "energy_eV": 0.8, "lengths_Å": {"H282–S227": 1.36, "H281–H282": 1.83, "H281–Ru87": 1.61, "S227–Ru87": 3.1, "S227–Ru91": 2.5, "S227–Ru92": 2.29}, "bonded_neighbours_Å": {"Ru87": "H281 1.61, 9 Ru at 2.53 to 2.73", "Ru91": "S227 2.50, 9 Ru at 2.58 to 2.73", "Ru92": "S227 2.29, 9 Ru at 2.59 to 2.73", "S227": "H282 1.36, C226 1.85, Ru92 2.29, Ru91 2.50", "H281": "Ru87 1.61", "H282": "S227 1.36"}, "bader_charges_e": {"Ru87": 0.1, "Ru91": 0.07, "Ru92": 0.05, "S227": -0.05, "H281": -0.22, "H282": -0.01}, "work_function_eV": 2.64, "dipole_e_Å": 2.16}, {"state": "the surface after the step", "is": "a minimum", "lengths_Å": {"H281–Ru87": 1.9}, "bonded_neighbours_Å": {"Ru87": "H281 1.90, 9 Ru at 2.55 to 2.73", "Ru91": "H281 1.91, 9 Ru at 2.55 to 2.71", "Ru92": "H281 1.89, 9 Ru at 2.58 to 2.70", "H281": "Ru92 1.89, Ru87 1.90, Ru91 1.91"}, "bader_charges_e": {"Ru87": 0.08, "Ru91": 0.08, "Ru92": 0.04, "H281": -0.3}, "work_function_eV": 2.85, "dipole_e_Å": 1.99, "other_bonds_since_the_reactants": "Ru91–H281 and Ru92–H281 formed"}, {"state": "the leaving gas", "is": "a molecule of C₆H₁₄S", "lengths_Å": {"H282–S227": 1.34}, "bonded_neighbours_Å": {"S227": "H282 1.34, C226 1.82", "H282": "S227 1.34"}, "bader_charges_e": {"S227": 0.0, "H282": -0.06}, "homo_lumo_gap_eV": {"r²SCAN+rVV10": 5.35}}, {"state": "the settled product", "bonded_neighbours_Å": {"Ru87": "H281 1.87, 9 Ru at 2.56 to 2.73", "Ru91": "H281 1.94, 9 Ru at 2.55 to 2.71", "Ru92": "H281 1.87, 9 Ru at 2.58 to 2.71", "H281": "Ru92 1.87, Ru87 1.87, Ru91 1.94"}, "bader_charges_e": {"Ru87": 0.07, "Ru91": 0.1, "Ru92": 0.04, "H281": -0.3}, "work_function_eV": 2.86, "dipole_e_Å": 1.97}], "vibrations_at_its_top": {"method": "r²SCAN+rVV10, harmonic, with imaginary wavenumbers written as negative", "moving_atoms": "C6H15S", "zero_point_energy_less_the_reactants_eV": 0.07, "wavenumbers_per_cm": [3087, 3085, 3073, 3041, 3029, 3025, 3015, 3005, 2999, 2993, 2989, 2980, 2973, 1841, 1496, 1488, 1487, 1475, 1464, 1461, 1440, 1410, 1397, 1384, 1370, 1330, 1327, 1321, 1305, 1260, 1252, 1203, 1186, 1127, 1074, 1065, 1053, 1029, 1017, 976, 906, 898, 856, 789, 774, 733, 721, 672, 562, 453, 426, 316, 264, 262, 222, 189, 169, 165, 137, 128, 107, 98, 90, 57, 46, -942]}, "positions_Å": {"the saddle": "Ru87 6.73 5.41 12.27; Ru91 8.06 7.81 12.33; Ru92 5.40 7.78 12.32; C221 6.30 7.70 22.12; C222 5.82 8.43 20.87; C223 6.32 7.79 19.58; C224 5.83 8.50 18.33; C225 6.38 7.87 17.06; C226 5.89 8.55 15.79; S227 6.57 7.69 14.31; H228 5.96 6.66 22.12; H229 5.94 8.18 23.03; H230 7.40 7.69 22.16; H231 6.14 9.47 20.90; H232 4.72 8.45 20.85; H233 7.42 7.78 19.59; H234 6.02 6.73 19.55; H235 6.11 9.56 18.37; H236 4.73 8.48 18.30; H237 6.11 6.81 17.03; H238 7.48 7.90 17.08; H239 4.80 8.51 15.68; H240 6.20 9.60 15.71; H281 6.59 5.15 13.92; H282 6.50 6.21 14.43", "the surface after the step": "Ru87 6.74 5.48 12.30; Ru91 8.07 7.78 12.30; Ru92 5.39 7.78 12.32; H281 6.73 7.01 13.42"}, "notes_on_the_results": {"doubts": ["The path's start lies 0.44 eV above the reactants apart. No path up to it was converged, so a higher saddle may lie there.", "Another proposed path, which might be lower, came to nothing in DFT. The path has a hump, at which no saddle was found."]}}], "notes_on_the_results": {"doubts": ["The layer is crowded, in that its weakest molecule gains 0.8 eV less than a lone one in r²SCAN+rVV10. Any one molecule's loss can relieve that, so a fast loss may only thin the layer.", "No bound state of the whole molecule was found."]}, "run_times": ["r²SCAN+rVV10 relaxation, with the learned potential PET-MAD choosing the steps, 7 runs (261 to 282 atoms): 228 to 714 s each on 16 vCPUs (AMD EPYC).", "r²SCAN+rVV10 single point, with a search for lower electronic states, 9 runs (261 to 282 atoms): 2,186 to 8,103 s each on 16 vCPUs (AMD EPYC, Intel Xeon).", "r²SCAN+rVV10 relaxation of a molecule in the DFT code, with the learned potential PET-MAD choosing the steps, 2 runs (2 to 21 atoms): 15 to 22 s each on 8 vCPUs (AMD EPYC).", "r²SCAN+rVV10 single point of a molecule in the DFT code, with a search for lower electronic states, 2 runs (2 to 21 atoms): 15 to 35 s each on 8 vCPUs (AMD EPYC).", "search for the step's paths with the learned potential PET-MAD and D3(BJ) (282 atoms): 7,972 s on 32 vCPUs (Intel Xeon).", "r²SCAN+rVV10 search for saddles and their ends in the DFT code, with the learned potential PET-MAD choosing the steps (282 atoms): 17,845 s on 16 vCPUs (AMD EPYC).", "anneals by molecular dynamics, and relaxations with a learned potential, and not DFT (261 atoms): 105 s on one shared H100.", "a run of the DFT code that needed more memory (261 atoms): 804 s on 16 vCPUs (AMD EPYC).", "r²SCAN+rVV10 single point, with a search for lower electronic states (261 atoms): 1,621 s on 32 vCPUs (Intel Xeon).", "rev-vdW-DF2 single point, with a search for lower electronic states, 2 runs (261 to 280 atoms): 1,192 to 1,318 s each on 16 vCPUs (AMD EPYC, Intel Xeon).", "optB88-vdW single point, with a search for lower electronic states, 2 runs (261 to 280 atoms): 1,014 to 3,007 s each on 16 vCPUs (AMD EPYC, Intel Xeon).", "RPBE single point, with a search for lower electronic states, 2 runs (261 to 280 atoms): 995 to 1,410 s each on 16 vCPUs (AMD EPYC).", "rev-vdW-DF2 single point of a molecule in the DFT code, with a search for lower electronic states, 2 runs (2 to 21 atoms): 9 to 70 s each on 8 vCPUs (AMD EPYC, Intel Xeon).", "optB88-vdW single point of a molecule in the DFT code, with a search for lower electronic states, 2 runs (2 to 21 atoms): 10 to 66 s each on 8 vCPUs (AMD EPYC, Intel Xeon).", "RPBE single point of a molecule in the DFT code, with a search for lower electronic states, 2 runs (2 to 21 atoms): 5 to 43 s each on 8 vCPUs (AMD EPYC, Intel Xeon).", "rev-vdW-DF2 single points on 4 structures in the DFT code, with a search for lower electronic states (282 atoms): 3,669 s on 16 vCPUs (AMD EPYC).", "optB88-vdW single points on 4 structures in the DFT code, with a search for lower electronic states (282 atoms): 14,396 s on 16 vCPUs (Intel Xeon).", "RPBE single points on 4 structures in the DFT code, with a search for lower electronic states (282 atoms): 3,896 s on 16 vCPUs (AMD EPYC).", "r²SCAN+rVV10 force constants by finite differences in the DFT code, 7 runs (261 to 282 atoms): 647 to 12,785 s each on 16 vCPUs (AMD EPYC, Intel Xeon).", "r²SCAN+rVV10 force constants by finite differences in the DFT code, 2 runs (2 to 21 atoms): 29 to 3,080 s each on 8 vCPUs (AMD EPYC, Intel Xeon)."]}